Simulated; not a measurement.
{"formula": "FeSnF6", "space_group": "P-1", "property": "magnetic ordering temperature, exchange couplings and magnons", "method": {"name": "r²SCAN+U (U = 2.5 eV on Fe) fit to collinear orders' energies, with a classical Monte Carlo", "program": "The DFT code and UppASD 6.0.2", "known_error": "On oxides and fluorides with a U it was mostly too low, and came within a quarter of the measured ordering temperature for 7 of 9 in our first test but only 1 of 11 in a second, where it gave 0.1 to 2 times the measured one, and it was far too high for a ferromagnetic iodide."}, "notes": ["These values belong to the calculated collinear order, which may well not be the real one, and another order would have others.", "The couplings are from the energies of collinear orders, with the relaxed crystal held. 14 runs were made, in cells of up to 64 atoms. The k-meshes have 12 to 27 points.", "The model leaves out anisotropy, which can hold a collinear order against a small gain.", "The Curie–Weiss temperature is much rougher than an ordering temperature, and can have the wrong sign where couplings compete.", "A coupling's neighbours are the number of such pairs that an atom of its first site has, on average.", "With the same couplings, quantum spins S would have mean-field and Curie–Weiss temperatures (S + 1)/S times as large as these classical ones.", "With a U the couplings and magnons may still be too strong. Classical spins order too low, which can hide that in the temperature.", "The values leave out spin–orbit coupling.", "The remaining notes are on the crystal's structure and ground state.", "In our tests on five chlorides and bromides, the gap in r²SCAN with a U was up to 1.5 eV too narrow. We have tested no fluoride, whose gap may be several eV too narrow.", "r²SCAN+U can choose the wrong magnetic order, or give one to a crystal that really has none.", "With a U, an order of the d orbitals can distort a crystal far more than it really does."], "caution": "Some of these results are doubtful; see the notes after them.", "structure": {"cell": {"a": 5.111, "b": 5.171, "c": 5.579, "alpha": 63.43, "beta": 63.11, "gamma": 60.93}, "sites": [["Fe", "1a", 0, 0, 0], ["Sn", "1h", 0.5, 0.5, 0.5], ["F", "2i", 0.1247, 0.3868, 0.7454], ["F", "2i", 0.2512, 0.8671, 0.2604], ["F", "2i", 0.3928, 0.7468, 0.7381]], "relaxed_in": "r²SCAN+U (U = 2.5 eV on Fe)", "starting_structure": "a calculated one from the Materials Project"}, "values": {"neel_temperature_K": null, "mean_field_temperature_K": null, "curie_weiss_temperature_K": -8.5, "model_keeps_the_order": false, "magnon_bandwidth_meV": null, "mean_spins_with_what_they_induce_μB": {"Fe": 4.0}, "chief_couplings": [{"pair": "Fe–Fe", "distance_Å": 5.11, "neighbours": 2, "spins": "opposed", "J_meV": -0.19}, {"pair": "Fe–Fe", "distance_Å": 5.17, "neighbours": 2, "spins": "half opposed", "J_meV": -0.09}, {"pair": "Fe–Fe", "distance_Å": 5.21, "neighbours": 2, "spins": "half opposed", "J_meV": -0.09}, {"pair": "Fe–Fe", "distance_Å": 5.58, "neighbours": 2, "spins": "half opposed", "J_meV": -0.26}, {"pair": "Fe–Fe", "distance_Å": 5.61, "neighbours": 2, "spins": "half opposed", "J_meV": -0.15}, {"pair": "Fe–Fe", "distance_Å": 5.66, "neighbours": 2, "spins": "opposed", "J_meV": -0.37}, {"pair": "Fe–Fe", "distance_Å": 7.62, "neighbours": 2, "spins": "parallel", "J_meV": 0.03}]}, "ground_state": {"method": "r²SCAN+U", "program": "dft", "energy_above_hull_meV_per_atom": 0, "magnetic_order": "antiferromagnetic"}, "notes_on_the_results": {"notes": ["They are fitted to E = −Σ J e·e over pairs of unit vectors, so a positive J favours parallel spins. There are 7 couplings, out to 7.6 Å, which take in those of longer bonds. The fit misses the energies by 0.02 meV per spin, where those energies span 1.8 meV per spin. One of the orders lies 0.12 meV per spin below the calculated order.", "All of one atom's couplings add up to: Fe +1.17 meV. In such a sum each counts as positive where it favours this order. In the model, parallel spins lie 1.7 meV per spin above this order, with the structure held.", "Cooled in UppASD, the model ends in another collinear order, 0.11 meV per spin below this order. That gain is 16.1% of the cooled state's energy. In that state the Fe–Fe pairs at 5.58 Å that are parallel in this order have a mean cosine of −1.00, and the Fe–Fe pairs at 5.61 Å that are opposed in this order have a mean cosine of +1.00.", "In a classical Monte Carlo (UppASD) the cooled state orders at 3.4 K, against 5.4 K in mean field. Since that state isn't the collinear order that was calculated, neither of its temperatures is given as a value.", "The remaining notes are on the crystal's structure and ground state.", "The crystal's relaxation began in space group R-3 with 8 atoms in the primitive cell, and didn't keep that symmetry."]}, "run_times": {"this_property": ["r²SCAN+U single point, 14 runs (spin-polarised): from 21 s (32 atoms, 3×3×3 k-mesh) to 2.9 min (64 atoms, 12 k-points) on 16 vCPUs, summing to 16 min.", "UppASD, classical Heisenberg Monte Carlo temperature scan with the model's ground state (4 spins and 28 couplings per cell, supercells of some thousands of spins): 28 s on 16 vCPUs (AMD EPYC).", "Together these used 4.3 vCPU-hours."]}}